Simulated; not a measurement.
{"fragment": "NH3", "formula": "H3N", "covered_by": "(EtCp)*, 2 in the cell, or 1.2 a nm²", "abbreviations": {"EtCp": "ethylcyclopentadienyl, C7H9"}, "face": "Ir(111)", "about": "Part of a network of reactions for the thermal atomic layer deposition of Ir on itself. The slab was cut from the crystal at rev-vdW-DF2's lattice (a = 3.859 Å), and is 11.1 Å thick, with its lowest 67% of atoms held. In rev-vdW-DF2's tests of this slab with Cl, CO and an adatom, a finer k-mesh than the energies' moved an energy of adsorption by up to 0.02 eV (1.0%), a wider cell (where the site was the same) by 0.05 eV (2.3%), and more held layers by 0.06 eV (2.9%), where the percentages are of those energies' mean size.", "method": "Plane-wave PAW DFT in our DFT code. rev-vdW-DF2 made the structures and vibrations, from starts that learned potentials proposed, and r²SCAN+rVV10, optB88-vdW and RPBE are single points on those structures. optB88-vdW is close kin to rev-vdW-DF2, so their agreement shows little. RPBE has no dispersion, so it binds large fragments too weakly, to the slab and to each other. A star marks what is adsorbed. Energies are electronic, with no zero-point energy unless they say so. PET-MAD ran with D3 dispersion. The slab is Ir150, with its lowest 100 atoms held, in a cell of 1.61 nm² by 30 Å, with a dipole correction. Its k-mesh is 2×2 shifted for structures and 3×3 shifted for energies, which are extrapolated from a Gaussian smearing of 0.2 eV. Each energy had a search for lower electronic states. rev-vdW-DF2's also tested for a magnet, and the other methods have spin only where it found one. In a bond or a structure the slab's atoms are marked (s) and the layer's (l), and z is from the slab's highest atom under the layer alone. Atoms count as bonded within 1.22 times the sum of their covalent radii plus 0.1 Å, and hollows of different stacking aren't told apart. Wavenumbers are with the slab held still, so by the reduced mass the stretch of a bond to one of its atoms is too low, by up to about half where that atom is much the lighter. The layer is held still too, so the stretch of a heavy atom's bond to one of its light atoms can be several times too low. The layer's copies are spectators, and whatever the equation names is added to them. Every structure has that same count, which stay whole on the slab but are arranged anew, and its energy is taken against the layer alone, as its own search arranged it, which needn't be the lowest way. What is added can squeeze the spectators into the rest of a small cell, which can cost more than on a wide face at this coverage. Only a metal atom that is added, bare or in a complex, may bond to spectators, and not if one of its ligands is their like. Any other bond to one counts as another species, and so as another step. Whether such a layer would form, or last at a process's temperature, isn't tested here.", "the_layer_alone_in_rev-vdW-DF2": {"copies_by_their_bonds": {"C to 1 Ir (×5)": 2}}, "known_errors": ["Against 9 binding energies of H, O and small molecules on Ru, Rh and Ir, derived from measurements, the mean absolute error was 0.33 eV (29% of the mean size) in rev-vdW-DF2, 0.49 (43%) in r²SCAN+rVV10, 0.33 (29%) in optB88-vdW and 0.29 (25%) in RPBE. In rev-vdW-DF2, all of them were too strong. RPBE's error is mostly that of NH₃ and two alkanes, which it binds too weakly or not at all. In rev-vdW-DF2, 7 differences between them of over 0.2 eV (0.61 on average) were 25% off, and 100% had the right sign. So rev-vdW-DF2 missed our pass mark (0.2 eV and 25%, with differences under 50% off and 85% right in sign). Trends between faces are barely tested. No measured case had a halogen, a precursor or a large ligand, or was on Mo or a compound.", "That check is of clean faces. Among spectators only two values were checked, water's binding among O on Ru and CO's barrier to burning among O on Rh (with 0.44 of a layer, against the measured 0.5), and the mean absolute error was 0.18 eV (20% of the mean size) in rev-vdW-DF2, 0.33 (37%) in r²SCAN+rVV10, 0.18 (21%) in optB88-vdW and 0.27 (30%) in RPBE. These are too few for a pass.", "A lower arrangement may exist. A fragment that is no step's reactant has seldom had such a start.", "Of 161 random states and tops on covered faces, a search twice as long from another seed found one lower by over 0.1 eV for 29 (18%), by 1.12 eV at most, and only a higher one for 25. It found one for 1 of the 2 that had none.", "In 14 random cases with no spin in the narrower cells, VASP's r²SCAN+rVV10 gave the saddles' heights over their two ends within 0.008 eV of this program's on average (1.0% of their mean size), and 0.04 eV at worst."], "search": "The learned potential PET-MAD relaxed 56 starts, and then 32 changes to the lowest. Another learned potential relaxed the lowest again. DFT relaxed 4 of the proposed structures.", "reaction": "NH3(g) → NH3*", "its_energy_eV": {"covered": {"rev-vdW-DF2": -1.04, "r²SCAN+rVV10": -1.19, "optB88-vdW": -1.02, "RPBE": -0.47, "range": "0.72 eV, 77% of their mean size (0.17 eV without RPBE)", "signs": "agree"}, "clean": {"rev-vdW-DF2": -1.3, "r²SCAN+rVV10": -1.48, "optB88-vdW": -1.28, "RPBE": -0.74}}, "rise_from_the_clean_face_eV": {"rev-vdW-DF2": 0.27, "r²SCAN+rVV10": 0.28, "optB88-vdW": 0.26, "RPBE": 0.27, "range": "0.02 eV, 7% of their mean size (0.02 eV without RPBE)", "signs": "agree"}, "in_rev-vdW-DF2": {"bonded": "N to 1 Ir", "bonded_on_the_clean_face": "N to 1 Ir", "bonds_to_the_slab_Å": {"N1–Ir(s)": [2.15]}, "own_bonds_Å": {"N1–H2": 1.02, "N1–H3": 1.03, "N1–H4": 1.02}, "bader_charge_e": 0.19, "bader_charges_e": {"N1": -0.98, "H2": 0.39, "H3": 0.39, "H4": 0.39}, "work_function_eV": {"the_layer_alone": 4.25, "with_it": 3.85}, "wavenumbers_cm-1": "64 132 134 383 680 681 1145 1564 1568 3298 3422 3426", "to_the_nearest_spectators_Å": ["H2–H(l) 3.69", "H3–H(l) 3.75"], "structure_Å": "N1 0.00 0.00 1.99; H2 0.87 -0.42 2.33; H3 -0.06 0.97 2.31; H4 -0.81 -0.53 2.34; Ir(s) -0.01 -0.02 -0.16; H(l) 1.11 -4.11 2.42; H(l) 0.15 4.71 2.33"}, "notes": ["Some of the clean face's values are from a cell of another width."], "run_times": ["a search for a fragment's layers with the learned potential PET-MAD (262 atoms): 4,219 s on 16 vCPUs (AMD EPYC).", "anneals by molecular dynamics, and relaxations with a learned potential, and not DFT (182 atoms): 118 s on one shared H100.", "relaxations with a learned potential, and not DFT, 2 runs (182 to 186 atoms): 1 to 2 s each on one shared H100.", "rev-vdW-DF2 relaxation of a slab in our DFT code, 8 runs (182 to 186 atoms): 279 to 1,205 s each on 16 vCPUs (AMD EPYC, Intel Xeon).", "a run of our DFT code that needed more memory, 3 runs (182 to 186 atoms): 237 to 654 s each on 16 vCPUs (AMD EPYC, Intel Xeon).", "rev-vdW-DF2 single point on a slab in our DFT code, with a search for lower electronic states, 3 runs (182 to 186 atoms): 706 to 2,561 s each on 32 vCPUs (AMD EPYC, Intel Xeon).", "a search for a fragment's poses with the learned potential PET-MAD (154 atoms): 183 s on 16 vCPUs (AMD EPYC).", "a search for a fragment's poses among spectators with the learned potential PET-MAD (186 atoms): 364 s on 16 vCPUs (AMD EPYC).", "r²SCAN+rVV10 single point on a slab in our DFT code, with a search for lower electronic states, 2 runs (182 to 186 atoms): 720 to 803 s each on 16 vCPUs (AMD EPYC, Intel Xeon).", "optB88-vdW single point on a slab in our DFT code, with a search for lower electronic states, 2 runs (182 to 186 atoms): 209 to 929 s each on 16 vCPUs (AMD EPYC, Intel Xeon).", "RPBE single point on a slab in our DFT code, with a search for lower electronic states, 2 runs (182 to 186 atoms): 271 to 294 s each on 16 vCPUs (AMD EPYC).", "rev-vdW-DF2 single point on a slab in our DFT code, with a search for lower electronic states (182 atoms): 318 s on 16 vCPUs (Intel Xeon).", "rev-vdW-DF2 force constants of an adsorbate by finite differences in our DFT code (186 atoms): 1,544 s on 16 vCPUs (AMD EPYC)."]}